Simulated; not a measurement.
{"formula": "MgZn7O8", "space_group": "P3m1", "property": "relaxed structure and formation energy", "method": {"name": "r²SCAN", "program": "dft", "known_error": "On oxides and halides in our tests, it missed measured formation enthalpies by 0.07 eV per atom and volumes by 1% on average. Its competing phases and elements may have used one too. Put on one zero, their energies agreed within 0.13 meV per atom in nine of ten, but about one magnetic run in fifty ended in another state."}, "notes": ["A learned potential took the relaxation's first steps, and DFT finished it. No distortion of lower symmetry was looked for, except any that an order of spins or orbitals brings, so the crystal may be unstable against one.", "The hull is built from a list of measured and predicted phases of these elements, in the same method. Most of those were relaxed by a learned potential and then loosely by DFT, which in a few left the potential's cell as it was.", "A label such as Zn1 counts that element's sites, in the structure's order.", "The formation energy is relative to hcp Mg, hcp Zn and O₂ molecules.", "Our list of phases has no other structure of this formula, so none was compared.", "The relaxed crystal is itself among the listed phases, one from the Materials Project.", "The gap of an oxide of Zn, Cd, In or tetravalent Sn in r²SCAN is often half the real one."], "caution": "Some of these results are doubtful; see the notes after them.", "values": {"formation_energy_eV_per_atom": -1.791, "energy_above_hull_meV_per_atom": 12, "cohesive_energy_eV_per_atom": 3.96, "band_gap_eV": 1.54, "density_g_per_cm3": 5.36, "volume_Å3_per_atom": 11.81, "magnetic_order": "none", "dimensions_of_bonding": 3, "is_polar": true, "nearest_neighbours_Å": {"Mg–O": 1.96, "Zn–O": 1.97}, "neighbours": {"Mg": "4 O (3 at 1.96 and 1 at 1.97 Å) [MgO₄ tetrahedron]", "Zn1, Zn2 and Zn3": "4 O at 1.97 to 1.98 Å [ZnO₄ tetrahedron]", "O1 and O4": "1 Mg at 1.96 to 1.97 Å and 3 Zn at 1.97 to 1.98 Å", "O2 and O3": "4 Zn at 1.97 to 1.98 Å"}, "shortest_distances_of_other_pairs_Å": {"Zn–Zn": 3.19, "Mg–Zn": 3.2}, "lowest_mixture_of_other_formulas": [{"formula": "ZnO", "space_group": "P6_3mc", "share_of_atoms": 0.875, "formation_energy_eV_per_atom": -1.636, "structure_is_from": "the Materials Project"}, {"formula": "MgO", "space_group": "Fm-3m", "share_of_atoms": 0.125, "formation_energy_eV_per_atom": -2.973, "structure_is_from": "the Materials Project"}], "energy_above_that_mixture_meV_per_atom": 12}, "structure": {"cell": {"a": 6.478, "c": 5.199}, "sites": [["Mg", "1a", 0, 0, 0], ["Zn", "1b", "1/3", "2/3", 0.4987], ["Zn", "3d", 0.5007, 0.4993, 0.998], ["Zn", "3d", 0.8332, 0.1668, 0.5005], ["O", "1a", 0, 0, 0.3792], ["O", "1b", "1/3", "2/3", 0.8799], ["O", "3d", 0.5001, 0.4999, 0.3796], ["O", "3d", 0.8342, 0.1658, 0.8809]], "relaxed_in": "r²SCAN", "before_relaxation": {"source": "a calculated one from the Materials Project", "space_group": "P3m1", "cell": {"a": 6.49, "c": 5.202}, "sites": [["Mg", "1a", 0, 0, 0], ["Zn", "1b", "1/3", "2/3", 0.499], ["Zn", "3d", 0.5008, 0.4992, 0.9982], ["Zn", "3d", 0.8333, 0.1667, 0.5009], ["O", "1a", 0, 0, 0.3793], ["O", "1b", "1/3", "2/3", 0.8807], ["O", "3d", 0.5002, 0.4998, 0.3802], ["O", "3d", 0.8343, 0.1657, 0.8817]]}}, "notes_on_the_results": {"notes": ["Through its 4 O, Mg shares corners with 12 Zn. Through its 4 O, Zn1 shares corners with 12 Zn (Zn–O–Zn 108 to 110°). Through their 4 O, Zn2 and Zn3 each share corners with 2 Mg and 10 Zn (Zn–O–Zn 108 to 111°).", "No moments survive from a start with parallel spins.", "Whether the band gap is direct is left open, since the calculated cell is nearly 4 copies of a smaller one, whose bands it folds together."]}, "run_times": {"relaxation_and_ground_state": ["The learned potential PET-MAD, first guess at the structure, which DFT may not use (16 atoms): 13 s on 4 vCPUs (AMD EPYC).", "r²SCAN single point, 2 runs (16 atoms): 18 s (243 k-points) and 29 s (60 k-points, spin-polarised) on 4 vCPUs.", "r²SCAN relaxation (16 atoms, 60 k-points, 4 steps): 29 s on 4 vCPUs (Intel Xeon).", "r²SCAN single point with band energies, 2 runs (16 atoms, 60 k-points): 6 s (bands at 3 k-points) and 39 s (bands at 51 k-points) on 4 vCPUs.", "Together these used 8.9 vCPU-minutes."]}}